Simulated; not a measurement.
{"formula": "(O2)Sb(Cl2)F6", "space_group": "P-1", "property": "effective masses", "method": {"name": "r²SCAN+rVV10 without spin–orbit coupling or phonons, as the bare bands' conductivity masses, averaged over each edge's carriers at 300 K", "program": "The DFT code and BoltzTraP2 26.3.1"}, "notes": ["A carrier's mass is the harmonic mean over directions.", "The distance to the next band is the least at one k-point, among the states within 0.1 eV of the edge.", "The moments are held in their order, which a real crystal may have lost at 300 K. Another order, even of nearly the same energy, can halve or double a heavy mass.", "Values are capped at 50 mₑ. A heavier mass is only rough, and the interpolation's noise can make it far too light.", "Coordinates of k are in the reciprocal axes of the conventional cell.", "The remaining notes are on the crystal's structure and ground state.", "Where the moments lie on non-metals, the gap in r²SCAN+rVV10 can be far narrower than a hybrid functional's.", "r²SCAN+rVV10 can choose the wrong magnetic order, or give one to a crystal that really has none."], "caution": "Some of these results are doubtful; see the notes after them.", "values": {"electron_mass_mₑ": "over 50", "electron_masses_by_direction_mₑ": {"at 4° from b": "over 50", "at 9° from the normal to the bc plane": "over 50", "normal to the ab plane": "over 50"}, "electron_density_of_states_mass_mₑ": 25, "effective_density_of_conduction_states_at_300_K_per_cm3": 3.2e+21, "conduction_bottom_at": "Γ", "distance_to_the_next_conduction_band_of_its_spin_eV": 0.86, "hole_mass_mₑ": 14, "hole_masses_by_direction_mₑ": {"along a": 5.3, "at 8° from b": 36, "normal to the ab plane": "over 50"}, "hole_density_of_states_mass_mₑ": 10, "effective_density_of_valence_states_at_300_K_per_cm3": 8.2e+20, "valence_top_at": "zone-boundary point k = (0.5, 0, 0)", "distance_to_the_next_valence_band_of_its_spin_eV": 0.15}, "structure": {"cell": {"a": 5.139, "b": 6.471, "c": 11.25, "alpha": 74.79, "beta": 80.46, "gamma": 82.63}, "sites": [["Sb", "1a", 0, 0, 0], ["Sb", "1g", 0, 0.5, 0.5], ["Cl", "2i", 0.3725, 0.2993, 0.175], ["Cl", "2i", 0.3888, 0.5403, 0.775], ["O", "2i", 0.2873, 0.9063, 0.6403], ["O", "2i", 0.4313, -0.002, 0.6739], ["F", "2i", 0.0749, 0.0459, 0.1513], ["F", "2i", 0.0754, 0.3951, 0.6668], ["F", "2i", 0.1616, 0.7161, 0.0389], ["F", "2i", 0.2079, 0.2606, 0.4558], ["F", "2i", 0.296, 0.6624, 0.4584], ["F", "2i", 0.3244, 0.1026, 0.9145]], "relaxed_in": "r²SCAN+rVV10", "starting_structure": "a calculated one from the Materials Cloud three-dimensional crystals database, as copied in the data set Massive Atomic Diversity"}, "ground_state": {"method": "r²SCAN+rVV10", "program": "dft", "energy_above_hull_meV_per_atom": 0, "magnetic_order": "antiferromagnetic", "kind_of_order_is_decided_in_this_method": false}, "notes_on_the_results": {"notes": ["Electrons, whose edge lies at Γ: 79 mₑ at 4° from b, 430 at 9° from the normal to the bc plane and 18000 normal to the ab plane, with a harmonic mean of 200. Their density-of-states mass, with all bands and valleys, is 25.3 mₑ. At the edge's own wavevector, the next band of its spin lies 0.88 eV higher. Among the states within 0.1 eV of the edge, that vertical distance falls to about 0.86 eV.", "Holes, whose edge lies at the zone-boundary point k = (0.5, 0, 0): 5.32 mₑ along a, 36.4 at 8° from b and 22000 normal to the ab plane, with a harmonic mean of 13.9. Their density-of-states mass, with all bands and valleys, is 10.2 mₑ. At the edge's own wavevector, the next band of its spin lies 0.16 eV lower. Among the states within 0.1 eV of the edge, that vertical distance falls to about 0.15 eV.", "HSE06 puts the valence top at zone-boundary point k = (0.5, 0, 0.5), so the holes' masses may differ from these.", "The gap of these bands, 1.08 eV, is well under HSE06's, 2.09, so their edges may be other states than the real ones, or have other shapes.", "The remaining notes are on the crystal's structure and ground state.", "The magnetic order is undecided, since the lowest states are too close to rank with confidence."], "on_the_method": {"known_error": "We have no test on magnets or on crystals of molecules or on bands as narrow as its electrons' and holes', whose masses depend strongly on the functional, and whose real carriers often hop as small polarons."}}, "run_times": {"this_property": ["r²SCAN+rVV10 single point with band energies, 5 runs (22 atoms, 120 k-points, spin-polarised): from 39 s (bands at 1 k-point) to 2.1 min (bands at 320 k-points) on 16 vCPUs (AMD EPYC), summing to 6.6 min.", "BoltzTraP2, band interpolation and Boltzmann transport (22 atoms, 6 bands, 147 irreducible k-points): 4 s on 4 vCPUs (AMD EPYC).", "Together these used 1.8 vCPU-hours."]}}